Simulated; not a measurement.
{"formula": "Na10CaSn12", "space_group": "I-43m", "property": "orbital make-up of the electronic states", "method": {"name": "r²SCAN, with Löwdin's projections of the states", "program": "our DFT code", "known_error": "In our tests on 61 crystals, our DFT code and VASP agreed within 0.05 eV on a centre and 1 point on a share nine times in ten, but another choice of orbitals often changes a share by 10 to 60% of itself, and typically moves a centre by 0.1 eV, or by 0.3 for an early metal's d and 0.7 for a metal's p."}, "notes": ["Our DFT code projects the states on free atoms' orbitals, made orthogonal by Löwdin's method, and our own script averages over energy, so counts and shares are approximate.", "A shell's centre is the mean energy of the middle 80% of its filled states, over all its element's atoms, and its marks are the means around their 10% and 90% points. Its count includes its share of the bonds, so a formally empty shell has one too.", "Energies are from the valence-band top, and states are counted down to −17 eV. A shell may have gaps between its marks, so its centre is a mean and needn't be a level. Weight in a distant band can pull a mark far out, and the centre too.", "The shares of the highest filled and the lowest empty state are means over any states that are degenerate with them. Those within 0.3 eV can differ, since a flatter band nearby can outweigh that state.", "The rest of the states lies in shells that aren't named, such as most elements' outer s, or in no orbital, as between the atoms. Most metals' empty p shells aren't projected on, so their neighbours' counts and shares take in part of that weight.", "The empty d shell of Ca is projected on for the shares, and not for the counts.", "The d shell of Ca is wide enough to take in part of the neighbours' states, so its weight in the filled states can be too high.", "These states are calculated without spin–orbit coupling, which would split Sn 5p."], "structure": {"cell": {"a": 11.211}, "sites": [["Na", "8c", 0.1937, 0.1937, 0.1937], ["Na", "12d", 0.25, 0.5, 0], ["Ca", "2a", 0, 0, 0], ["Sn", "24g", 0.091, 0.091, 0.7212]], "relaxed_in": "r²SCAN", "starting_structure": "a measured one from the Crystallography Open Database"}, "values": {"filled_shells": {"Sn 5s": {"electrons_per_atom": 1.6, "centre_eV": -6.48, "lower_mark_eV": -8.8, "upper_mark_eV": -2.8}, "Sn 5p": {"electrons_per_atom": 3.0, "centre_eV": -1.57, "lower_mark_eV": -5.5, "upper_mark_eV": -0.3}}, "shares_within_0.3_eV_of_the_valence_band_top_percent": {"Sn 5p": 87, "Sn 5s": 6, "Ca 3d": 4, "the rest": 3}, "shares_within_0.3_eV_of_the_conduction_band_bottom_percent": {"Sn 5p": 54, "Sn 5s": 18, "Ca 3d": 6, "the rest": 22}, "shares_of_the_highest_filled_state_percent": {"Sn 5p": 88, "Ca 3d": 5, "Sn 5s": 5, "the rest": 2}, "shares_of_the_lowest_empty_state_percent": {"Sn 5p": 54, "Sn 5s": 19, "Ca 3d": 5, "the rest": 22}}, "ground_state": {"method": "r²SCAN", "program": "our DFT code", "energy_above_hull_meV_per_atom": 0, "magnetic_order": "none"}, "notes_on_the_results": {"notes": ["The remaining notes are on the crystal's structure and ground state.", "At its size, the gap in r²SCAN is typically 20 to 40% too narrow, by our tests, and can be under half the real one."]}, "run_times": {"this_property": ["Our DFT code, r²SCAN single point with density of states, 2 runs (23 atoms, 4×4×4 k-mesh, 7×7×7 k-mesh for the density of states): 47 to 50 s each on 16 vCPUs (AMD EPYC).", "Of these, the runs added for the analysis of the shells (methods run: r²SCAN) used 13 vCPU-minutes.", "Of these, the runs added for the analysis of the band edges (methods run: r²SCAN) used 13 vCPU-minutes.", "A calculation may also rest on runs that weren't added for it."]}}